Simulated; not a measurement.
{"formula": "TaFe5", "space_group": "F-43m", "property": "relaxed structure and formation energy", "method": {"name": "r²SCAN", "program": "dft", "known_error": "On magnetic metals in our tests, it missed measured formation enthalpies by 0.08 eV per atom and volumes by 2% on average. Its competing phases and elements may have used any of our builds. Put on one zero, their energies agreed within 0.13 meV per atom in nine of ten, but about one magnetic run in fifty ended in another state."}, "notes": ["A learned potential took the relaxation's first steps, and DFT finished it. No distortion of lower symmetry was looked for, except any that an order of spins or orbitals brings, so the crystal may be unstable against one.", "The values with spin–orbit coupling rest on a further run, with no atom moved and the spins started along c. All the others leave it out.", "The hull is built from a list of measured and predicted phases of these elements, in the same method. Most of those were relaxed by a learned potential and then loosely by DFT, which in a few left the potential's cell as it was.", "In our tests the cohesive energies of 22 transition metals missed by 0.4 eV per atom on average, and a compound carries its elements' errors in proportion.", "The states at the Fermi level are averaged over about 0.1 eV.", "A label such as Fe1 counts that element's sites, in the structure's order.", "The formation energy is relative to bcc Ta and ferromagnetic bcc Fe.", "Our list of phases has no other structure of this formula, so none was compared.", "r²SCAN puts the magnetic metals Cr, Fe and Co too low in energy beside many of their compounds, so one that has been made can seem unstable, most of all where that element is among its competing phases. In our tests, the formation energies of CoSb, Co₂P, Zr₂Co, HfCo₂, FeGe, FeSi and Cr₃Si lay about 0.1 to 0.2 eV per atom above measured ones, but those of Pt's alloys with Cr or Fe (CrPt₃, FePt, FePt₃ and Fe₃Pt) lay about as far below.", "r²SCAN can give a metal moments that are too large, or that the real one lacks, and can choose the wrong order."], "values": {"formation_energy_eV_per_atom": -0.043, "energy_above_hull_meV_per_atom": 0, "cohesive_energy_eV_per_atom": 5.26, "band_gap_eV": 0.0, "states_at_fermi_level_per_eV_per_atom": 0.58, "unenhanced_sommerfeld_coefficient_mJ_per_K2_per_mol_of_atoms": 1.36, "density_g_per_cm3": 9.98, "volume_Å3_per_atom": 12.77, "magnetic_order": "ferrimagnetic", "kind_of_order_is_decided_in_this_method": true, "net_moment_μB_per_formula_unit": 11.65, "formation_energy_with_spin_orbit_eV_per_atom": -0.044, "band_gap_with_spin_orbit_eV": 0.0, "states_at_fermi_level_with_spin_orbit_per_eV_per_atom": 0.6, "dimensions_of_bonding": 3, "is_polar": false, "nearest_neighbours_Å": {"Fe–Fe": 2.38, "Ta–Fe": 2.8}, "neighbours": {"Ta": "16 Fe (12 at 2.80 and 4 at 2.92 Å)", "Fe1": "12 Fe at 2.79 Å and 4 Ta at 2.92 Å", "Fe2": "9 Fe (3 at 2.38, 3 at 2.39 and 3 at 2.79 Å) and 3 Ta at 2.80 Å [icosahedron]"}, "lowest_mixture_of_other_formulas": [{"formula": "TaFe2", "space_group": "P6_3/mmc", "share_of_atoms": 0.5, "formation_energy_eV_per_atom": -0.083, "structure_is_from": "the Materials Project"}, {"formula": "Fe", "share_of_atoms": 0.5}], "energy_above_that_mixture_meV_per_atom": -2}, "structure": {"cell": {"a": 6.742}, "sites": [["Ta", "4a", 0, 0, 0], ["Fe", "4c", 0.25, 0.25, 0.25], ["Fe", "16e", 0.6247, 0.6247, 0.6247]], "relaxed_in": "r²SCAN", "before_relaxation": {"source": "a calculated one from the Alexandria database", "space_group": "F-43m", "cell": {"a": 6.712}, "sites": [["Ta", "4a", 0, 0, 0], ["Fe", "4c", 0.25, 0.25, 0.25], ["Fe", "16e", 0.6246, 0.6246, 0.6246]]}}, "notes_on_the_results": {"notes": ["The relaxed crystal is itself among the listed phases, one from Alexandria."]}, "run_times": {"relaxation_and_ground_state": ["The learned potential PET-OMat, first guess at the structure, which DFT may not use (6 atoms): 11 s on 4 vCPUs (AMD EPYC).", "r²SCAN single point, 3 runs (6 atoms, spin-polarised): from 11 s (5×5×5 k-mesh) to 29 s (8×8×8 k-mesh, light settings) on 4 vCPUs (AMD EPYC), summing to 57 s.", "r²SCAN relaxation (6 atoms, 8×8×8 k-mesh, spin-polarised, 5 steps): 18 s on 4 vCPUs (AMD EPYC).", "r²SCAN relaxation, 2 runs (12 atoms, 256 k-points, spin-polarised): 20 s (8 steps) and 39 s (9 steps) on 16 vCPUs (AMD EPYC).", "r²SCAN single point, 9 runs: from 9 s (6 atoms, 8×8×8 k-mesh, light settings) to 29 s (12 atoms, 256 k-points, spin-polarised, light settings) on 4 vCPUs (AMD EPYC), summing to 2.5 min.", "r²SCAN single point, 3 runs (12 atoms, spin-polarised): from 11 s (256 k-points, light settings) to 19 s (784 k-points) on 16 vCPUs (AMD EPYC), summing to 45 s.", "r²SCAN single point with band energies (6 atoms, 11×11×11 k-mesh, bands at 108 k-points, spin-polarised): 29 s on 4 vCPUs (AMD EPYC).", "r²SCAN single point with density of states (6 atoms, 6×6×6 k-mesh, 12×12×12 k-mesh for the density of states, spin-polarised): 15 s on 4 vCPUs (AMD EPYC).", "r²SCAN+SOC single point with density of states (6 atoms, 6×6×6 k-mesh, 12×12×12 k-mesh for the density of states): 22 s on 16 vCPUs (AMD EPYC).", "Together these used 52 vCPU-minutes."]}}